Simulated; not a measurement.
{"formula": "AgN2Br", "space_group": "Amm2", "property": "spin–orbit splittings at the band edges", "method": {"name": "r²SCAN with spin–orbit coupling", "program": "dft", "known_error": "In our tests on 11 semiconductors with no atom heavier than tellurium, r²SCAN's split-off energies were typically 5% under the measured ones (in Carrier and Wei, arXiv:cond-mat/0403409), while its gaps are usually too narrow, and its spin splittings have had only one test against measurement (Sakano et al., arXiv:1205.3005)."}, "notes": ["The bands, and so the gap, were made self-consistent with spin–orbit coupling, with no atom moved.", "Coordinates of k are in the reciprocal axes of the conventional cell.", "The remaining notes are on the crystal's structure and ground state.", "r²SCAN+rVV10 puts Cu's and Ag's filled d levels too high, so such a compound's gap is typically 0.6 to 1.1 eV too narrow, and can close."], "values": {"r²SCAN_gap_without_the_coupling_eV": 2.41, "r²SCAN_gap_with_the_coupling_eV": 2.4, "valence_top_at": "near k = (0.33, 0, 0)", "conduction_bottom_at": "Γ", "valence_spin_splitting_meV": 3, "valence_spin_splitting_coefficient_α_eV_Å": 0.13, "conduction_spin_splitting_meV": 0, "conduction_spin_splitting_coefficient_α_eV_Å": "under 0.05"}, "structure": {"cell": {"a": 5.541, "b": 4.583, "c": 7.673}, "sites": [["Ag", "2a", 0, 0, 0], ["N", "2b", 0.5, 0, 0.2006], ["N", "2b", 0.5, 0, 0.3433], ["Br", "2a", 0, 0, 0.6611]], "relaxed_in": "r²SCAN+rVV10", "starting_structure": "a calculated one from the Alexandria database"}, "ground_state": {"method": "r²SCAN+rVV10", "program": "dft", "energy_above_hull_meV_per_atom": 98, "magnetic_order": "none"}, "notes_on_the_results": {"notes": ["Without the coupling, neither edge is a threefold level that lies clear of the other bands, so no split-off energy is given.", "Spins at the valence edge: the band's two branches lie 3.4 meV apart. The edge lies 0.189 Å⁻¹ from the zone-boundary point k = (0.5, 0, 0), where time reversal makes them meet, and 1.1 meV higher than the band there. Near that point they part by 2αk, with a linear coefficient α of 0.13 eV Å along [0 1 0] and next to nothing across it. The edge was found in a direction in which α is under 0.05 eV Å. The spins keep mostly to one axis, along [1 0 0]. Their component along it makes up 99% of their squared length, with each direction of k weighted by its splitting squared. Rashba's pattern makes up 58% of the spins' squared length, with the same weights.", "Spins at the conduction edge: the band's two branches lie within 1 meV of each other. Near Γ they have no splitting that is linear in k, or one with a coefficient under 0.05 eV Å. The fit gives about 0.024, which is too small to be resolved here.", "The remaining notes are on the crystal's structure and ground state.", "The crystal's relaxation began in space group P1 with 4 atoms in the primitive cell, and ended within 0.03 Å of the higher symmetry of space group Amm2."]}, "run_times": {"this_property": ["r²SCAN single point, 2 runs (4 atoms): 6 s (100 k-points) and 16 s (432 k-points) on 4 vCPUs (Intel Xeon).", "r²SCAN single point with band energies, 2 runs (4 atoms, 100 k-points): 9 s (bands at 17 k-points) and 20 s (bands at 325 k-points) on 4 vCPUs (Intel Xeon).", "r²SCAN+SOC single point with band energies (4 atoms, 100 k-points, with a search for the band edges over many further k-points): 13 s on 16 vCPUs (Intel Xeon).", "Together these used 6.9 vCPU-minutes."]}}